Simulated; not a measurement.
{"formula": "NdCu3Ru4O12", "space_group": "Im-3", "property": "electric field gradients and quadrupole couplings", "method": {"name": "r²SCAN+U (U = 3 eV on Cu)", "program": "our DFT code", "known_error": "In our tests on 74 crystals, none a known magnet or with a U, 83 quadrupole couplings lay typically 10% from the measured ones, but small ones can be far off, and in four salts with nearly degenerate d orbitals Fe's Mössbauer splittings were mostly 1.6 to 3 times too large."}, "notes": ["The gradients are for atoms at rest. Vzz is the tensor's principal value of largest size. A coupling is the size of eQVzz/h, for the isotope's tabulated quadrupole moment Q (Stone, IAEA, INDC(NDS)-0833, 2021).", "In our tests on five metals of lanthanides with 4f in the core, each relaxed in both codes, our DFT code's and VASP's gradients at atoms other than the lanthanide and Pt differed by up to a quarter, and small ones and their asymmetries by more.", "Any hyperfine field from the 4f moments of Nd is left out.", "The remaining notes are on the crystal's structure and ground state.", "Nd is calculated as trivalent, with its 4f electrons held in the core, so their moment and levels are left out. Its PAW file is pslibrary's, regenerated with an added f projector that was set by agreement with VASP.", "r²SCAN+U can choose the wrong magnetic order, or give one to a crystal that really has none."], "caution": "Some of these results are doubtful; see the notes after them.", "structure": {"cell": {"a": 7.482}, "sites": [["Nd", "2a", 0, 0, 0], ["Cu", "6b", 0, 0.5, 0.5], ["Ru", "8c", 0.25, 0.25, 0.25], ["O", "24g", 0, 0.1743, 0.3035]], "relaxed_in": "r²SCAN+U (U = 3 eV on Cu)", "starting_structure": "a measured one from the Crystallography Open Database"}, "values": {"sites": {"Nd": {"Vzz_1e21_V_per_m2": null}, "Cu": {"Vzz_1e21_V_per_m2": -8.08, "asymmetry": 0.32, "Vzz_axis": "along ⟨100⟩", "isotope": "63Cu", "quadrupole_coupling_size_MHz": 43.0, "highest_NQR_line_MHz": 21.9}, "Ru": {"Vzz_1e21_V_per_m2": -4.04, "asymmetry": 0.94, "isotope": "101Ru", "quadrupole_coupling_size_MHz": 44.9, "highest_NQR_line_MHz": 12.0}, "O": {"Vzz_1e21_V_per_m2": -7.59, "asymmetry": 0.5, "isotope": "17O", "quadrupole_coupling_size_MHz": 4.7, "highest_NQR_line_MHz": 1.35}}}, "ground_state": {"method": "r²SCAN+U", "program": "our DFT code", "energy_above_hull_meV_per_atom": 22, "magnetic_order_without_4f_moments": "ferrimagnetic", "kind_of_order_is_decided_in_this_method": false}, "notes_on_the_results": {"notes": ["In 10²¹ V/m², Vzz comes out as −1.24 (asymmetry 0.23) at Nd. That isn't given as a value, since the 4f electrons are frozen as a round shell, which leaves out their own gradient.", "By Löwdin's projections, Cu's d orbitals hold 9.34 electrons, and dxy + dx²−y² − (dxz + dyz)/2 − dz² is −0.57, with z along the axis of Vzz. These counts move charge from anions to cations, so they compare only between sites with like neighbours, and to about 0.03 electron. A positive imbalance makes Vzz more positive, but uneven p orbitals, which aren't counted, often outweigh it.", "At Ru and O, a coarser mesh of k-points may change the gradient by up to a quarter, or by 0.04 × 10²¹ V/m² where it is small.", "The gradients are those of the magnetic state, whose order, uneven filling of the orbitals or slight distortion can give a site a gradient or an asymmetry that the structure's symmetry forbids. Where it makes a site's atoms differ, the largest is given. Vzz runs from −8.08 to −3.25 at Cu and from −7.59 to +6.47 at O. An NQR line leaves out the hyperfine field of that order, which would split it.", "Where the asymmetry is near 1, Vzz's sign and axis say little.", "The remaining notes are on the crystal's structure and ground state.", "The magnetic order is undecided, since the lowest states are too close to rank with confidence.", "The electrons with a U may settle in several states, and this is the lowest that a search found in this cell.", "The crystal comes out as a metal with its U, which suits insulators: a U favours moments, and an order of charges or orbitals that would open a gap can be missed.", "The ground state leaves out spin–orbit coupling, which is strong on Ru, and can change or remove the moments, and with them the order and any gap."]}, "run_times": {"this_property": ["Our DFT code, r²SCAN+U single point with electric field gradients, 2 runs (20 atoms, spin-polarised): 85 s (500 k-points) and 2.0 min (864 k-points) on 16 vCPUs (AMD EPYC).", "Our DFT code, r²SCAN+U single point (20 atoms, 500 k-points, spin-polarised): 70 s on 16 vCPUs (AMD EPYC).", "Together these used 73 vCPU-minutes."]}}